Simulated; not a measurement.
{"material": "TiSi₂ on AlGaN₂(10-10)", "family": "contacts to nitride semiconductors", "design": {"semiconductor": "AlGaN2", "face": "(10-10)", "contact": "TiSi2"}, "name": "TiSi₂ on AlGaN₂(10-10)", "semiconductor": "AlGaN2", "semiconductor_face": "(10-10)", "contact": "TiSi2", "contact_structure": "C54", "contact_space_group": "Fddd", "spin": "none, so any magnetic order is left out", "terminating_element": null, "segregated_element": null, "method": "Periodic cells of alternating semiconductor and contact, each with two interfaces and its own orientation of the contact, which takes the strain. The learned potential PET-MAD chose each cell's endings and arrangement. Our DFT code then relaxed all but the semiconductor's middle in r²SCAN (PAW, 480 eV). A barrier joins r²SCAN's Fermi level to the bulk's HSE06 band edges through the electrostatic potential in that middle, with spin–orbit coupling in the valence edge. It is the named face's, and the interface energy is the mean of that face's and the opposite one's. The interface energy is against the bulk semiconductor and the strained contact, whose strain energy is the learned potential's, at the chemical potentials given, which are in the middle of any range that is left free, and against the pure element for any added atoms. That with no reservoir has each cell at the potentials that favour it least, of those that the two crystals allow with the difference between the two mixed elements held as given. A relaxation has settled once its forces are under 0.12 eV/Å and the next step promises under 0.03 eV, or once they are under 0.35 eV/Å and two steps have gained under 0.03 eV.", "check_against_measurements": {"summary": "This method failed its comparison with measurements on such contacts. Against published electron barriers of 13 contacts on GaN and AlN, it was 1.16 eV off (root mean square), though studies of n-type and p-type layers differ by more than that among themselves. Within one study, the difference between two contacts was 1.00 eV off, which is worse than the 0.42 eV of predicting none. AlGaN₂, BN, most compounds and interface energies are unchecked. That comparison came before the search was made to favour stoichiometric faces, and a rerun of most of its cases was still worse than predicting none. The calculated gaps of GaN and AlN are 3.15 and 5.61 eV, against a measured 3.43 (Liu et al., MRS Proceedings) and 6.02 (Physical Review B 82, 075208, 2010). So these values are this method's, and aren't known to be a real contact's.", "properties": {}}, "notes": ["with one cell, the barrier is that of the arrangement found, and another search could give a different one", "this face is nonpolar, but the ordered crystal's two sides differ, so the barrier is one side's, and is rough, as the potential's slope in the semiconductor's middle is followed in a straight line to the face", "every interface is clean and at 0 K; the search lets the outer 3 to 4 Å of each crystal mix, which for a reactive metal can take up most or all of the contact, as that may be only 11 Å thick", "the search is short and can miss the lowest arrangement, and the barriers have no image lowering or band bending", "the k-mesh is shifted to leave out the zone's centre, so states at a band's very edge aren't sampled; a negative barrier means that the Fermi level lies in the band, and its size is rough", "VASP supplied the band edges' small steps from the k-mesh to the true extrema, and the spin–orbit shift", "the two mixed elements' chemical potentials differ as the energies of formation of AlN and GaN do, or as nearly as the contact allows", "in choosing the cells, any more or less N than a stoichiometric face has was priced at whichever end of the semiconductor's range of chemical potentials favours it least", "AlGaN₂ is an ordered crystal, which stands for the alloy with equal parts"], "electron_barrier_eV": 0.84, "hole_barrier_eV": 3.34, "hse06_band_gap_eV": 4.18, "interface_energy_J_per_m2": 0.36, "interface_energy_with_no_reservoir_J_per_m2": 1.18, "values_are": "means over the cells", "cells_without_a_result": 0, "barrier_standard_error_eV": 0.27, "barrier_standard_error_is": "from the 0.27 eV by which such a contact's cells usually scatter", "chemical_potentials_against_the_elements_eV": {"Al": -2.6, "Ga": -0.65, "N": -0.65, "Ti": -0.79, "Si": -0.4}, "cells": [{"contact_face": "(011)", "contact_strains_percent": [6.7, 6.2], "area_angstrom2": 32.1, "formula": "Al18Ga18N38Si17Ti11", "electron_barrier_eV": 0.84, "hole_barrier_eV": 3.34, "interface_energy_J_per_m2": 0.36, "rough_electron_barrier_at_the_opposite_face_eV": 1.37, "k_mesh": [6, 4, 1], "largest_force_eV_per_angstrom": 0.077, "relaxation_settled": true, "thickest_mixed_layer_angstrom": 0.2, "contact_atoms": 28, "contact_atoms_over_3.6_angstrom_from_the_semiconductors": 16, "structure_from_the_learned_potential": {"lattice_angstrom": [[0.0, 5.098, 0.0], [-6.291, 0.0, 0.0], [-1.676, -0.276, 38.694]], "species": ["Ti", "Ti", "Si", "Si", "Si", "Si", "Ti", "Ti", "Ti", "Ga", "N", "N", "N", "Al", "N", "Al", "N", "N", "Ga", "Ga", "N", "N", "Al", "Al", "N", "N", "Ga", "Ga", "Al", "N", "Al", "N", "Ga", "N", "Ga", "N", "Al", "N", "Al", "N", "Ga", "N", "Ga", "N", "Al", "N", "Al", "N", "Ga", "N", "Ga", "N", "Al", "N", "Al", "N", "Ga", "N", "Ga", "N", "Al", "N", "Al", "N", "Ga", "N", "Ga", "N", "Al", "Al", "N", "N", "Ga", "Ga", "N", "N", "Al", "N", "Al", "N", "Si", "N", "N", "Ga", "Si", "Ti", "Ti", "Si", "Si", "Si", "Ti", "Ti", "Si", "Si", "Si", "Si", "Ti", "Ti", "Si", "Si", "Si", "Si"], "cartesian_positions_angstrom": [[-4.31, 2.321, -17.272], [-1.127, 3.703, -17.275], [-3.312, 4.928, -16.426], [-0.211, 1.116, -16.399], [-2.215, 2.353, -15.386], [-5.36, 3.603, -15.263], [-1.317, 5.024, -14.394], [-4.557, 0.856, -14.36], [-3.382, 3.303, -13.285], [-0.282, 2.617, -13.233], [-3.132, 0.099, -13.166], [-6.249, 0.677, -13.13], [-6.29, 3.226, -11.384], [-6.272, 5.118, -11.356], [-3.158, 3.178, -11.351], [-3.13, 5.113, -11.272], [-1.555, 0.584, -10.438], [-4.713, 0.577, -10.431], [-4.746, 2.529, -10.44], [-1.56, 2.54, -10.439], [-4.724, 3.203, -8.643], [-1.573, 3.207, -8.642], [-1.565, 5.1, -8.605], [-4.719, 5.096, -8.603], [-3.143, 0.576, -7.723], [-6.289, 0.579, -7.716], [-3.148, 2.541, -7.718], [-0.002, 2.542, -7.71], [-6.29, 0.007, -5.889], [-6.292, 3.211, -5.91], [-3.144, 0.007, -5.893], [-3.146, 3.21, -5.915], [-1.573, 2.55, -4.994], [-1.573, 0.584, -4.994], [-4.718, 2.55, -4.994], [-4.718, 0.584, -4.994], [-4.718, 0.012, -3.178], [-4.718, 3.217, -3.178], [-1.573, 0.012, -3.178], [-1.573, 3.217, -3.178], [-6.291, 2.55, -2.27], [-6.291, 0.584, -2.27], [-3.145, 2.55, -2.27], [-3.145, 0.584, -2.27], [-3.145, 0.012, -0.454], [-3.145, 3.217, -0.454], [-6.291, 0.012, -0.454], [-6.291, 3.217, -0.454], [-4.718, 2.55, 0.454], [-4.718, 0.584, 0.454], [-1.573, 2.55, 0.454], [-1.573, 0.584, 0.454], [-1.573, 0.012, 2.27], [-1.573, 3.217, 2.27], [-4.718, 0.012, 2.27], [-4.718, 3.217, 2.27], [-3.145, 2.55, 3.178], [-3.145, 0.584, 3.178], [-6.291, 2.55, 3.178], [-6.291, 0.584, 3.178], [-6.291, 0.012, 4.994], [-6.291, 3.217, 4.994], [-3.145, 0.012, 4.994], [-3.145, 3.217, 4.994], [-1.57, 2.549, 5.876], [-1.572, 0.588, 5.91], [-4.72, 2.55, 5.886], [-4.719, 0.586, 5.916], [-1.57, 5.105, 7.705], [-4.719, 5.106, 7.715], [-1.566, 3.214, 7.711], [-4.726, 3.213, 7.74], [-3.139, 2.528, 8.564], [-0.008, 2.535, 8.596], [-3.144, 0.574, 8.628], [-0.001, 0.575, 8.644], [-3.121, 5.147, 10.445], [-3.052, 3.207, 10.417], [-0.02, 0.059, 10.462], [-0.096, 3.223, 10.51], [-1.591, 2.582, 11.2], [-1.568, 0.857, 11.247], [-4.719, 0.551, 11.331], [-4.707, 2.55, 11.393], [-2.116, 3.677, 13.239], [-4.496, 5.047, 13.332], [-1.774, 1.052, 13.621], [-4.119, 2.46, 13.738], [-0.3, 4.372, 14.694], [-3.472, 0.908, 15.538], [-5.685, 2.147, 15.685], [-2.588, 3.421, 15.726], [-1.35, 0.777, 16.508], [-4.91, 4.478, 16.712], [-3.798, 2.167, 17.723], [-0.632, 3.325, 17.673], [-2.763, 4.665, 18.426], [-5.916, 0.878, 18.552], [-4.903, 3.478, 19.517], [-1.755, 2.065, 19.493], [-0.692, 4.629, 20.479], [-3.826, 0.842, 20.466]]}, "structure_relaxed_in_r2scan": {"lattice_angstrom": [[0.0, 5.098, 0.0], [-6.291, 0.0, 0.0], [-1.583, -0.225, 38.702]], "species": ["Ti", "Ti", "Si", "Si", "Si", "Si", "Ti", "Ti", "Ti", "Ga", "N", "N", "N", "Al", "N", "Al", "N", "N", "Ga", "Ga", "N", "N", "Al", "Al", "N", "N", "Ga", "Ga", "Al", "N", "Al", "N", "Ga", "N", "Ga", "N", "Al", "N", "Al", "N", "Ga", "N", "Ga", "N", "Al", "N", "Al", "N", "Ga", "N", "Ga", "N", "Al", "N", "Al", "N", "Ga", "N", "Ga", "N", "Al", "N", "Al", "N", "Ga", "N", "Ga", "N", "Al", "Al", "N", "N", "Ga", "Ga", "N", "N", "Al", "N", "Al", "N", "Si", "N", "N", "Ga", "Si", "Ti", "Ti", "Si", "Si", "Si", "Ti", "Ti", "Si", "Si", "Si", "Si", "Ti", "Ti", "Si", "Si", "Si", "Si"], "cartesian_positions_angstrom": [[-4.354, 2.292, -17.292], [-1.182, 3.642, -17.276], [-3.338, 4.857, -16.402], [-0.215, 1.101, -16.388], [-2.294, 2.206, -15.457], [-5.379, 3.612, -15.258], [-1.225, 5.007, -14.361], [-4.484, 0.889, -14.318], [-3.295, 3.307, -13.335], [-0.29, 2.68, -13.213], [-3.124, 0.114, -13.164], [-6.238, 0.743, -13.114], [-6.294, 3.256, -11.344], [-6.274, 5.146, -11.359], [-3.157, 3.187, -11.357], [-3.129, 5.11, -11.281], [-1.558, 0.603, -10.426], [-4.708, 0.593, -10.421], [-4.738, 2.545, -10.461], [-1.571, 2.56, -10.45], [-4.719, 3.212, -8.633], [-1.575, 3.217, -8.627], [-1.566, 5.111, -8.615], [-4.717, 5.106, -8.615], [-3.142, 0.586, -7.712], [-6.288, 0.588, -7.71], [-3.148, 2.549, -7.722], [0.001, 2.551, -7.721], [-6.29, 0.01, -5.899], [-6.291, 3.212, -5.903], [-3.145, 0.009, -5.9], [-3.146, 3.212, -5.903], [-1.573, 2.55, -4.994], [-1.573, 0.584, -4.994], [-4.718, 2.55, -4.994], [-4.718, 0.584, -4.994], [-4.718, 0.012, -3.178], [-4.718, 3.217, -3.178], [-1.573, 0.012, -3.178], [-1.573, 3.217, -3.178], [-6.291, 2.55, -2.27], [-6.291, 0.584, -2.27], [-3.145, 2.55, -2.27], [-3.145, 0.584, -2.27], [-3.145, 0.012, -0.454], [-3.145, 3.217, -0.454], [-6.291, 0.012, -0.454], [-6.291, 3.217, -0.454], [-4.718, 2.55, 0.454], [-4.718, 0.584, 0.454], [-1.573, 2.55, 0.454], [-1.573, 0.584, 0.454], [-1.573, 0.012, 2.27], [-1.573, 3.217, 2.27], [-4.718, 0.012, 2.27], [-4.718, 3.217, 2.27], [-3.145, 2.55, 3.178], [-3.145, 0.584, 3.178], [-6.291, 2.55, 3.178], [-6.291, 0.584, 3.178], [-6.291, 0.012, 4.994], [-6.291, 3.217, 4.994], [-3.145, 0.012, 4.994], [-3.145, 3.217, 4.994], [-1.571, 2.548, 5.887], [-1.572, 0.589, 5.899], [-4.721, 2.551, 5.902], [-4.719, 0.588, 5.907], [-1.575, 5.111, 7.711], [-4.723, 5.114, 7.724], [-1.569, 3.217, 7.699], [-4.728, 3.216, 7.737], [-3.138, 2.541, 8.59], [-0.015, 2.545, 8.619], [-3.147, 0.588, 8.612], [-0.006, 0.589, 8.626], [-3.132, 5.161, 10.458], [-3.044, 3.226, 10.411], [-0.024, 0.067, 10.473], [-0.113, 3.234, 10.482], [-1.596, 2.597, 11.215], [-1.576, 0.875, 11.22], [-4.727, 0.561, 11.302], [-4.721, 2.56, 11.428], [-2.033, 3.625, 13.284], [-4.481, 4.972, 13.334], [-1.83, 1.013, 13.557], [-4.082, 2.439, 13.728], [-0.296, 4.482, 14.753], [-3.496, 0.882, 15.491], [-5.71, 2.171, 15.684], [-2.588, 3.372, 15.724], [-1.4, 0.802, 16.551], [-4.862, 4.423, 16.761], [-3.722, 2.124, 17.732], [-0.626, 3.318, 17.688], [-2.726, 4.655, 18.492], [-5.874, 0.861, 18.565], [-4.868, 3.478, 19.507], [-1.704, 2.045, 19.514], [-0.615, 4.62, 20.542], [-3.766, 0.856, 20.515]]}}], "notes_on_the_results": {"notes": ["the search could add or remove atoms at the chemical potentials given, as if from a reservoir, and the interface energy includes what that gained; had the two crystals been their only source, with pure elements left over or the alloy's proportions shifted, the same cells would give 1.18 J/m², or less if those elements reacted in turn"]}, "run_times": ["structure search with the learned potential PET-MAD (102 atoms): 507 s on 16 vCPUs (AMD EPYC).", "r²SCAN relaxation in our DFT code (102 atoms): 155 s on 16 vCPUs (AMD EPYC).", "r²SCAN single point in our DFT code (102 atoms): 238 s on 16 vCPUs (AMD EPYC)."]}